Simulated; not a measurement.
{"formula": "Cu2Al2SeS3", "space_group": "C2", "property": "surface energy and band edges", "of": {"face": "(2 0 -1)", "terminations": ["S, with Al at 0.54 Å beneath it as cut", "Cu, with S at 0.49 Å beneath it as cut"]}, "method": {"name": "r²SCAN on a slab, with HSE06 for the band edges that are marked so", "program": "dft", "known_error": "In our tests on ten faces, ionisation energies were on average 0.4 eV off in HSE06 and 0.8 in r²SCAN, and up to 1.1 and 1.7 too low (MgO), and seven faces' affinities 0.3 and 0.4 eV off on average, and up to 0.9 and 1.2; the surface energy is untested."}, "notes": ["The cut breaks 6.3 Cu–S (2.30 to 2.31 Å), 3.1 Al–S (2.27 Å) and 3.1 Cu–Se (2.44 Å) bonds per nm², for the two new faces together.", "The slab's two sides differ, so its energy and stress are their means, and any pair of numbers is in the order of the terminations.", "The slab is bare and stoichiometric. A learned potential (PET-OMat) chose its cut and starting positions, from which r²SCAN relaxed it, with its middle held. A reconstruction may have been missed.", "The remaining notes are on the crystal's structure and ground state.", "r²SCAN puts Cu's and Ag's filled d levels too high, so such a compound's gap is typically 0.6 to 1.1 eV too narrow, and can close."], "values": {"mean_surface_energy_J_per_m2": 0.58, "ionisation_energy_eV": [5.66, 5.36], "electron_affinity_eV": [3.64, 3.34], "ionisation_energy_hse06_eV": [6.34, 6.06], "electron_affinity_hse06_eV": [3.49, 3.2], "mean_tensile_surface_stress_averaged_over_directions_N_per_m": -0.2, "outer_atoms_move_out_from_slab_middle_A": [{"S": -0.07}, {"Cu": -0.8}]}, "structure": {"cell": {"a": 11.871, "b": 5.365, "c": 5.369, "beta": 116.57}, "sites": [["Cu", "4c", 0.1321, 0, 0.8676], ["Al", "4c", 0.1274, 0.5205, 0.3839], ["Se", "2a", 0, 0.2625, 0], ["S", "2b", 0, 0.7578, 0.5], ["S", "4c", 0.2501, 0.2652, 0.7413]], "relaxed_in": "r²SCAN", "starting_structure": "a calculated one from the Open Quantum Materials Database", "slab": {"atoms": 40, "thickness_A": 23.9, "surface_cell": {"a": 5.37, "b": 6.54, "gamma": 114.2}}}, "ground_state": {"method": "r²SCAN", "program": "dft", "energy_above_hull_meV_per_atom": 5, "magnetic_order": "none"}, "run_times": {"this_property": ["The learned potential PET-OMat, first guess at the structure, which DFT may not use (8 atoms): 10 s on 4 vCPUs (Intel Xeon).", "The learned potential PET-OMat, screening and relaxations of candidate slabs, 3 runs (at most 128 atoms): from 56 s (1 face) to 3.5 min (15 faces) on 16 vCPUs, summing to 5.3 min.", "r²SCAN single point, 10 runs (16 k-points, cell with vacuum): from 18 s (24 atoms) to 29 s (40 atoms) on 16 vCPUs (AMD EPYC), summing to 4.3 min.", "r²SCAN single point, 9 runs: from 6 s (8 atoms, 96 k-points) to 68 s (24 atoms, 16 k-points, cell with vacuum) on 4 vCPUs, summing to 3.8 min.", "r²SCAN relaxation in a fixed cell (24 atoms, 9 k-points, cell with vacuum, 5 steps): 31 s on 4 vCPUs (AMD EPYC 9R45).", "r²SCAN relaxation in a fixed cell, 7 runs (9 k-points, cell with vacuum): from 18 s to 30 s (both of those: 24 atoms, 5 steps) on 16 vCPUs, summing to 2.8 min.", "r²SCAN single point with band energies, 4 runs (40 atoms, 16 k-points, bands at 29 k-points, cell with vacuum): 56 to 83 s each on 16 vCPUs (AMD EPYC), summing to 4.5 min.", "r²SCAN single point with band energies, 2 runs (8 atoms, bands at 1 k-point): 9 s (48 k-points) and 10 s (60 k-points) on 4 vCPUs (AMD EPYC).", "HSE06 single point with band energies (8 atoms, 60 k-points, bands at 2 k-points): 20 s on 16 vCPUs (AMD EPYC).", "HSE06 single point, 4 runs (24 atoms, 6 k-points, cell with vacuum): 3.2 to 4.4 min each on 16 vCPUs (AMD EPYC), summing to 16 min.", "Together these used 9.2 vCPU-hours.", "These runs were for 4 cuts of its faces together."]}}